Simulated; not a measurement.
{"formula": "KNaLaBiO5", "space_group": "P4/nmm", "property": "effective masses", "method": {"name": "r²SCAN without spin–orbit coupling or phonons, as the bare bands' conductivity masses, averaged over each edge's carriers at 300 K", "program": "The DFT code and BoltzTraP2 26.3.1", "known_error": "In our tests against HSE06 with spin–orbit coupling, r²SCAN's mean masses were 8% off for the electrons of 12 semiconductors and 13% off for the holes of nine, which were mostly too light."}, "notes": ["A carrier's mass is the harmonic mean over directions.", "The distance to the next band is the least at one k-point, among the states within 0.1 eV of the edge.", "Values are capped at 50 mₑ. A heavier mass is only rough, and the interpolation's noise can make it far too light.", "The remaining notes are on the crystal's structure and ground state.", "The gap in r²SCAN is typically 20 to 30% too narrow, by our tests."], "caution": "Some of these results are doubtful; see the notes after them.", "structure": {"origin_choice": 2, "cell": {"a": 5.907, "c": 8.545}, "sites": [["K", "2a", 0.75, 0.25, 0], ["Na", "2c", 0.25, 0.25, 0.2364], ["La", "2b", 0.75, 0.25, 0.5], ["Bi", "2c", 0.25, 0.25, 0.7432], ["O", "2c", 0.25, 0.25, 0.9763], ["O", "8j", 0.0127, 0.0127, 0.6711]], "relaxed_in": "r²SCAN", "starting_structure": "a calculated one from the Open Quantum Materials Database"}, "values": {"electron_mass_mₑ": 0.52, "electron_masses_by_direction_mₑ": {"in the ab plane": 0.47, "along c": 0.64}, "electron_density_of_states_mass_mₑ": 0.5, "effective_density_of_conduction_states_at_300_K_per_cm3": 8.9e+18, "conduction_bottom_at": "Γ", "distance_to_the_next_conduction_band_eV": 0.7, "hole_mass_mₑ": 2.6, "hole_masses_by_direction_mₑ": {"in the ab plane": 1.7, "along c": "over 50"}, "hole_density_of_states_mass_mₑ": 12, "effective_density_of_valence_states_at_300_K_per_cm3": 9.9e+20, "valence_top_at": "X", "distance_to_the_next_valence_band_eV": 0.0}, "ground_state": {"method": "r²SCAN", "program": "dft", "energy_above_hull_meV_per_atom": 22, "magnetic_order": "none"}, "notes_on_the_results": {"notes": ["Holes, whose edge lies at X: 1.72 mₑ in the ab plane and 940 along c, with a harmonic mean of 2.57. Their density-of-states mass, with all bands and valleys, is 11.6 mₑ. Two bands meet at the edge, to within 5 meV.", "HSE06 puts the valence top at Γ, so the holes' masses may differ from these."]}, "run_times": {"this_property": ["r²SCAN single point with band energies, 2 runs (18 atoms, 36 k-points): 11 s (bands at 30 k-points) and 11 s (bands at 1 k-point) on 4 vCPUs.", "r²SCAN single point with band energies, 4 runs (18 atoms, 36 k-points): from 12 s (bands at 211 k-points) to 32 s (bands at 320 k-points) on 16 vCPUs (Intel Xeon), summing to 89 s.", "BoltzTraP2, band interpolation and Boltzmann transport (18 atoms, 12 bands, 439 irreducible k-points): 9 s on 4 vCPUs (Intel Xeon).", "Together these used 26 vCPU-minutes."]}}